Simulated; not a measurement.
{"formula": "NaAc3Co2O9", "space_group": "P321", "property": "magnetic ordering temperature, exchange couplings and magnons", "method": {"name": "r²SCAN+U (U = 2.3 eV on Co) fit to collinear orders' energies, with a classical Monte Carlo", "program": "The DFT code and UppASD 6.0.2", "known_error": "On oxides and fluorides with a U it was mostly too low, and came within a quarter of the measured ordering temperature for 7 of 9 in our first test but only 1 of 11 in a second, where it gave 0.1 to 2 times the measured one, and it was far too high for a ferromagnetic iodide."}, "notes": ["The couplings are from the energies of collinear orders, with the relaxed crystal held. 12 runs were made, in cells of up to 60 atoms. The k-meshes have 16 to 30 points.", "The magnons are from linear spin-wave theory without anisotropy.", "The Curie–Weiss temperature is much rougher than an ordering temperature, and can have the wrong sign where couplings compete.", "A coupling's neighbours are the number of such pairs that an atom of its first site has, on average.", "With the same couplings, quantum spins S would have mean-field and Curie–Weiss temperatures (S + 1)/S times as large as these classical ones.", "With a U the couplings and magnons may still be too strong. Classical spins order too low, which can hide that in the temperature.", "The values leave out spin–orbit coupling.", "The remaining notes are on the crystal's structure and ground state.", "In our tests on oxides, the gap in r²SCAN with a U missed measured ones by 0.5 eV on average, and was about as often too wide as too narrow.", "r²SCAN+U can choose the wrong magnetic order, or give one to a crystal that really has none.", "With a U, an order of the d orbitals can distort a crystal far more than it really does."], "values": {"neel_temperature_K": 20, "mean_field_temperature_K": 35, "curie_weiss_temperature_K": 29, "model_keeps_the_order": true, "magnon_bandwidth_meV": 36, "fastest_magnon_speed_km_per_s": 1.7, "slowest_magnon_speed_km_per_s": 1.4, "mean_spins_with_what_they_induce_μB": {"Co": 1.0}, "chief_couplings": [{"pair": "Co–Co", "distance_Å": 3.91, "neighbours": 2, "spins": "parallel", "J_meV": 2.82}, {"pair": "Co–Co", "distance_Å": 3.93, "neighbours": 1, "spins": "parallel", "J_meV": 2.82}, {"pair": "Co–Co", "distance_Å": 5.55, "neighbours": 6, "spins": "parallel", "J_meV": -0.08}, {"pair": "Co–Co", "distance_Å": 5.61, "neighbours": 3, "spins": "opposed", "J_meV": -0.18}, {"pair": "Co–Co", "distance_Å": 6.79, "neighbours": 3, "spins": "parallel", "J_meV": 0.09}, {"pair": "Co–Co", "distance_Å": 6.85, "neighbours": 2, "spins": "opposed", "J_meV": -0.04}, {"pair": "Co–Co", "distance_Å": 7.89, "neighbours": 3, "spins": "opposed", "J_meV": -0.03}]}, "structure": {"cell": {"a": 5.551, "c": 6.848}, "sites": [["Na", "1a", 0, 0, 0], ["Co", "2d", "1/3", "2/3", 0.3361], ["Ac", "1b", 0, 0, 0.5], ["Ac", "2d", "1/3", "2/3", 0.8331], ["O", "3f", 0.4941, 0, 0.5], ["O", "6g", 0.1756, 0.8175, 0.1844]], "relaxed_in": "r²SCAN+U (U = 2.3 eV on Co)", "starting_structure": "a calculated one from the Alexandria database"}, "ground_state": {"method": "r²SCAN+U", "program": "dft", "energy_above_hull_meV_per_atom": 13, "magnetic_order": "antiferromagnetic"}, "notes_on_the_results": {"notes": ["They are fitted to E = −Σ J e·e over pairs of unit vectors, so a positive J favours parallel spins. There are 6 couplings, out to 7.9 Å, which take in those of longer bonds. The fit misses the energies by 0.02 meV per spin, where those energies span 9.4 meV per spin.", "All of one atom's couplings add up to: Co +8.92 meV. In such a sum each counts as positive where it favours this order. In the model, parallel spins lie 0.69 meV per spin above this order, with the structure held.", "In the model this order is stable against every small turn, so no spiral, canting or other order lies lower.", "The remaining notes are on the crystal's structure and ground state.", "The crystal's structure is within 0.1 Å of space group P-3m1.", "The crystal's relaxation began in space group P-3m1 with 15 atoms in the primitive cell, and didn't keep that symmetry."]}, "run_times": {"this_property": ["r²SCAN+U single point, 12 runs (spin-polarised): from 44 s (30 atoms, 30 k-points) to 11 min (60 atoms, 16 k-points) on 16 vCPUs (Intel Xeon), summing to 55 min.", "UppASD, classical Heisenberg Monte Carlo temperature scan with the model's ground state and spin waves (4 spins and 40 couplings per cell, supercells of some thousands of spins): 17 s on 16 vCPUs (Intel Xeon).", "Together these used 15 vCPU-hours."]}}